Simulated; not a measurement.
{"formula": "RbK2VF5", "space_group": "Immm", "property": "orbital make-up of the electronic states", "method": {"name": "r²SCAN+U (U = 1 eV on V), with Löwdin's projections of the states", "program": "our DFT code", "known_error": "In our tests on eleven compounds of Cr to Ni, VASP's U, which acts on other orbitals than our DFT code's, gave the d states 1 to 9 points more of the valence edge, in one made the lowest empty state another band's, and moved the d states' centre up by up to 0.4 eV and the anion's p down by up to 0.6 in the five where those were compared, while another choice of orbitals often changes a share by 10 to 60% of itself."}, "notes": ["Our DFT code projects the states on free atoms' orbitals, made orthogonal by Löwdin's method, and our own script averages over energy, so counts and shares are approximate.", "A shell's centre is the mean energy of the middle 80% of its filled states, over all its element's atoms, and its marks are the means around their 10% and 90% points. Its count includes its share of the bonds, so a formally empty shell has one too.", "What a shell has below the lowest energy that is counted, as in the 2s bands of N, O and F, is left out, so its count can be short.", "Energies are from the valence-band top, and states are counted down to −12 eV, or −17 for Rb 4p and K 3p. A shell may have gaps between its marks, so its centre is a mean and needn't be a level. Weight in a distant band can pull a mark far out, and the centre too.", "The U lowers the filled states of the shell that it acts on and raises the empty ones, so these figures depend on its size.", "The shares of the highest filled and the lowest empty state are means over any states that are degenerate with them. Those within 0.3 eV can differ, since a flatter band nearby can outweigh that state.", "These states are calculated without spin–orbit coupling, which would split Rb 4p.", "The remaining notes are on the crystal's structure and ground state.", "In our tests on five chlorides and bromides, the gap in r²SCAN with a U was up to 1.5 eV too narrow. We have tested no fluoride, whose gap may be several eV too narrow.", "r²SCAN+U can choose the wrong magnetic order, or give one to a crystal that really has none."], "caution": "Some of these results are doubtful; see the notes after them.", "values": {"filled_shells": {"Rb 4p": {"electrons_per_atom": 6.0, "centre_eV": -12.09, "lower_mark_eV": -12.2, "upper_mark_eV": -11.9}, "K 3p": {"electrons_per_atom": 6.0, "centre_eV": -14.53, "lower_mark_eV": -14.7, "upper_mark_eV": -14.4}, "V 3d": {"electrons_per_atom": 3.4, "centre_eV": -0.8, "lower_mark_eV": -6.3, "upper_mark_eV": 0.0}, "F 2p": {"electrons_per_atom": 5.7, "centre_eV": -5.74, "lower_mark_eV": -6.8, "upper_mark_eV": -5.1}}, "shares_within_0.3_eV_of_the_valence_band_top_percent": {"V 3d": 91, "F 2p": 8, "the rest": 1}, "shares_within_0.3_eV_of_the_conduction_band_bottom_percent": {"F 2p": 1, "V 3d": 1, "the rest": 98}, "shares_of_the_highest_filled_state_percent": {"V 3d": 91, "F 2p": 9, "the rest": 1}, "shares_of_the_lowest_empty_state_percent": {"V 3d": 1, "the rest": 99}}, "structure": {"cell": {"a": 4.107, "b": 6.143, "c": 12.316}, "sites": [["Rb", "2a", 0, 0, 0], ["K", "4j", 0.5, 0, 0.2866], ["V", "2c", 0.5, 0.5, 0], ["F", "2d", 0.5, 0, 0.5], ["F", "8l", 0, 0.2335, 0.3761]], "relaxed_in": "r²SCAN+U (U = 1 eV on V)", "starting_structure": "a calculated one from the Alexandria database"}, "ground_state": {"method": "r²SCAN+U", "program": "our DFT code", "energy_above_hull_meV_per_atom": 6, "magnetic_order": "antiferromagnetic"}, "notes_on_the_results": {"notes": ["The highest energy at which Rb 4p holds most of the states is −11.85 eV, and the next band begins 4.00 eV above that. The highest energy at which K 3p holds most of the states is −14.40 eV, and the next band begins 2.20 eV above that.", "The rest of the states lies in shells that aren't named, such as most elements' outer s, or in no orbital, as between the atoms. At the conduction-band bottom it is so large that the named shells are a poor description. Most metals' empty p shells aren't projected on, so their neighbours' counts and shares take in part of that weight."]}, "run_times": {"this_property": ["Our DFT code, r²SCAN+U single point with density of states (18 atoms, 100 k-points, 800-point k-mesh for the density of states, spin-polarised): 80 s on 16 vCPUs (Intel Xeon)."]}}